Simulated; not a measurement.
{"formula": "Sc2VIr5B2", "space_group": "P4/mbm", "property": "vacancy", "of": {"defect": "Ir vacancy", "site": ["Ir", "2c", 0, 0.5, 0.5], "charge": 0}, "method": {"name": "r²SCAN supercell, relaxed in a fixed cell", "program": "dft", "known_error": "In 25 pure metals the vacancy's energy was 0.3 eV from the measured one on average and up to 1.1 eV off; no alloy or metallic compound was checked, and of magnetic compounds only two oxides, whose O vacancies were 0.3 and 0.9 eV too high."}, "notes": ["It is in an antiferromagnetic supercell of 80 atoms that repeats every 11.2 Å.", "In the compound the chemical potential of Ir is at most its element's, and wherever it is lower, the vacancy costs less by as much.", "An element's sites are numbered in the order in which the structure lists them.", "The values leave out spin–orbit coupling.", "The remaining notes are on the crystal's structure and ground state.", "r²SCAN can give a metal moments that are too large, or that the real one lacks, and can choose the wrong order."], "values": {"formation_energy_with_its_atom_put_in_its_element_eV": 1.66, "the_same_with_no_atom_moved_eV": 2.26, "element_as": "fcc Ir (space group Fm-3m)", "change_of_net_moment_muB": 0.0}, "structure": {"cell": {"a": 9.37, "c": 3.065}, "sites": [["Sc", "4g", 0.1765, 0.6765, 0], ["V", "2a", 0, 0, 0], ["Ir", "2c", 0, 0.5, 0.5], ["Ir", "8j", 0.0706, 0.2184, 0.5], ["B", "4g", 0.3775, 0.8775, 0]], "relaxed_in": "r²SCAN", "starting_structure": "a measured one from the Crystallography Open Database"}, "ground_state": {"method": "r²SCAN", "program": "dft", "energy_above_hull_meV_per_atom": 19, "magnetic_order": "antiferromagnetic"}, "notes_on_the_results": {"notes": ["Of the sites that DFT relaxed, the cheapest is Ir1.", "Relaxing moves the nearest atoms: 4 B by 0.11 Å inwards.", "A learned potential (PET-OMat) gave DFT its first guesses, and found no other low minimum by pushing the atoms around this vacancy. Also relaxed: Ir2 from its first guess, 0.43 eV higher (its largest move is B's 0.24 Å); Ir2 from a pushed guess, 0.75 eV higher (its largest move is B's 1.58 Å and its shortest new contact is B–B at 1.76 Å). That comparison is only on the relaxation's coarser k-points."]}, "run_times": {"this_property": ["The learned potential PET-OMat, relaxations of a supercell with a vacancy (79 atoms, 2 defect positions): 45 s on 16 vCPUs (AMD EPYC).", "r²SCAN relaxation in a fixed cell, 4 runs (3×3×3 k-mesh, spin-polarised): from 3.0 min (80 atoms, 5 steps) to 26 min (79 atoms, 9 steps) on 16 vCPUs (Intel Xeon), summing to 44 min.", "r²SCAN single point, 6 runs (spin-polarised): from 17 s (20 atoms, 108 k-points) to 15 min (80 atoms, 144 k-points) on 16 vCPUs (Intel Xeon), summing to 30 min.", "Together these used 20 vCPU-hours.", "Its runs, timed or not, include those on the perfect crystal, but not any shared ones behind its element's energy."]}}